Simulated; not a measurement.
{"formula": "Li2Sc(HPO4)(PO4)", "space_group": "P2_1", "property": "orbital make-up of the electronic states", "method": {"name": "r²SCAN, with Löwdin's projections of the states", "program": "our DFT code", "known_error": "In our tests on 61 crystals, our DFT code and VASP agreed within 0.05 eV on a centre and 1 point on a share nine times in ten, but another choice of orbitals often changes a share by 10 to 60% of itself, and typically moves a centre by 0.1 eV, or by 0.3 for an early metal's d and 0.7 for a metal's p."}, "notes": ["Our DFT code projects the states on free atoms' orbitals, made orthogonal by Löwdin's method, and our own script averages over energy, so counts and shares are approximate.", "A shell's centre is the mean energy of the middle 80% of its filled states, over all its element's atoms, and its marks are the means around their 10% and 90% points. Its count includes its share of the bonds, so a formally empty shell has one too.", "What a shell has below the lowest energy that is counted, as in the 2s bands of N, O and F, is left out, so its count can be short.", "Energies are from the valence-band top, and states are counted down to −12 eV. A shell may have gaps between its marks, so its centre is a mean and needn't be a level. Weight in a distant band can pull a mark far out, and the centre too.", "The shares of the highest filled and the lowest empty state are means over any states that are degenerate with them. Those within 0.3 eV can differ, since a flatter band nearby can outweigh that state.", "The rest of the states lies in shells that aren't named, such as most elements' outer s, or in no orbital, as between the atoms. Most metals' empty p shells aren't projected on, so their neighbours' counts and shares take in part of that weight.", "The d shell of Sc is wide enough to take in part of the neighbours' states, so its weight in the filled states can be too high.", "The remaining notes are on the crystal's structure and ground state.", "The gap in r²SCAN is typically 20 to 30% too narrow, by our tests."], "values": {"filled_shells": {"Sc 3d": {"electrons_per_atom": 1.1, "centre_eV": -3.33, "lower_mark_eV": -6.3, "upper_mark_eV": -0.8}, "H 1s": {"electrons_per_atom": 0.4, "centre_eV": -7.75, "lower_mark_eV": -8.8, "upper_mark_eV": -4.0}, "P 3p": {"electrons_per_atom": 1.1, "centre_eV": -4.85, "lower_mark_eV": -6.4, "upper_mark_eV": -2.6}, "O 2p": {"electrons_per_atom": 5.1, "centre_eV": -2.58, "lower_mark_eV": -6.0, "upper_mark_eV": -0.4}}, "shares_within_0.3_eV_of_the_valence_band_top_percent": {"O 2p": 98, "Sc 3d": 1, "the rest": 1}, "shares_within_0.3_eV_of_the_conduction_band_bottom_percent": {"Sc 3d": 89, "O 2p": 6, "P 3p": 2, "the rest": 3}, "shares_of_the_highest_filled_state_percent": {"O 2p": 98, "Sc 3d": 1, "the rest": 1}, "shares_of_the_lowest_empty_state_percent": {"Sc 3d": 90, "O 2p": 5, "P 3p": 1, "the rest": 4}}, "structure": {"cell": {"a": 4.855, "b": 8.186, "c": 7.674, "beta": 104.04}, "sites": [["Li", "2a", 0.1281, 0, 0.0918], ["Li", "2a", 0.3549, 0.7334, 0.4133], ["Sc", "2a", 0.2468, 0.3673, 0.2539], ["H", "2a", 0.2802, 0.3485, 0.762], ["P", "2a", 0.1145, 0.0173, 0.4758], ["P", "2a", 0.3894, 0.7108, 0.0182], ["O", "2a", 0.0021, 0.4262, 0.7013], ["O", "2a", 0.1102, 0.5434, 0.4158], ["O", "2a", 0.1531, 0.8245, 0.9187], ["O", "2a", 0.2369, 0.1826, 0.4352], ["O", "2a", 0.2639, 0.5497, 0.0632], ["O", "2a", 0.3555, 0.9113, 0.5887], ["O", "2a", 0.3843, 0.1875, 0.0867], ["O", "2a", 0.4816, 0.2961, 0.7953]], "relaxed_in": "r²SCAN", "starting_structure": "a calculated one from the Materials Project"}, "ground_state": {"method": "r²SCAN", "program": "our DFT code", "energy_above_hull_meV_per_atom": 0, "magnetic_order": "none"}, "run_times": {"this_property": ["Our DFT code, r²SCAN single point with density of states (28 atoms, 72 k-points, 672-point k-mesh for the density of states): 66 s on 16 vCPUs (AMD EPYC)."]}}